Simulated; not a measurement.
{"formula": "Ba2PdPt4Sn3", "space_group": "P-4m2", "property": "Bader charges", "method": {"name": "r²SCAN, with Bader's analysis of the density", "program": "our DFT code", "known_error": "In our tests on over 100 crystals, our DFT code's and VASP's mean charges of an element differed by 0.01 e in the median, and by about 0.3 e at most, in perchlorates, where our DFT code's match a calculation with all the electrons."}, "notes": ["Sites are numbered by element in the order of the structure's list, and are given only where an element's atoms differ by 0.05 e or more.", "A Bader charge is not an oxidation state: in a salt it's usually smaller, and in an alloy it also counts how the atoms share the space.", "Our own script averages the atoms' charges, and gives any maximum of the density on a bond between two like atoms of a non-metal or metalloid to those atoms.", "Electrons between the atoms, as in an electride, count as an atom's unless the density has a maximum there.", "The values leave out spin–orbit coupling."], "values": {"mean_charges_e": {"Ba": 1.32, "Pd": -0.25, "Pt": -1.03, "Sn": 0.58}, "charges_of_unlike_sites_e": {"Pt1": -0.99, "Pt2": -0.98, "Pt3": -1.08, "Sn1": 0.52, "Sn2": 0.61}, "mean_basin_volumes_Å3": {"Ba": 25.0, "Pd": 20.3, "Pt": 25.8, "Sn": 20.5}}, "structure": {"cell": {"a": 4.636, "c": 10.937}, "sites": [["Ba", "2g", 0, 0.5, 0.2428], ["Pd", "1a", 0, 0, 0], ["Pt", "1c", 0.5, 0.5, 0.5], ["Pt", "1d", 0, 0, 0.5], ["Pt", "2g", 0, 0.5, 0.8667], ["Sn", "1b", 0.5, 0.5, 0], ["Sn", "2g", 0, 0.5, 0.6227]], "relaxed_in": "r²SCAN", "starting_structure": "a calculated one from the Alexandria database"}, "ground_state": {"method": "r²SCAN", "program": "our DFT code", "energy_above_hull_meV_per_atom": 71, "magnetic_order": "none"}, "run_times": {"this_property": ["Our DFT code, r²SCAN single point with Bader charges (10 atoms, 384 k-points): 91 s on 4 vCPUs (Intel Xeon)."]}}